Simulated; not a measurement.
{"formula": "Rb3Y3PtO8", "space_group": "R-3m", "property": "spin–orbit splittings at the band edges", "method": {"name": "r²SCAN with spin–orbit coupling", "program": "dft", "known_error": "In our tests on 11 semiconductors with no atom heavier than tellurium, r²SCAN's split-off energies were typically 5% under the measured ones (in Carrier and Wei, arXiv:cond-mat/0403409), while its gaps are usually too narrow, and its spin splittings have had only one test against measurement (Sakano et al., arXiv:1205.3005)."}, "notes": ["The bands, and so the gap, were made self-consistent with spin–orbit coupling, with no atom moved.", "The crystal has an inversion, which with time reversal keeps every level twofold, so no band's spins are split.", "Coordinates of k are in the reciprocal axes of the conventional cell.", "The remaining notes are on the crystal's structure and ground state.", "In our tests on compounds of Rh, Ir, Pd, Pt or Au with oxygen or a halogen, the gap in r²SCAN was typically 30 to 50% narrower than HSE06's, which may itself be too wide.", "With spin–orbit coupling a gap in r²SCAN is usually too narrow, so it needn't be nearer the real one than the gap without."], "values": {"r²SCAN_gap_without_the_coupling_eV": 2.05, "r²SCAN_gap_with_the_coupling_eV": 1.94, "valence_top_at": "zone-boundary point k = (0, 0.5, 1)", "conduction_bottom_at": "zone-boundary point k = (0, 0.5, 1)", "valence_spin_splitting_meV": 0, "valence_spin_splitting_coefficient_α_eV_Å": 0, "conduction_spin_splitting_meV": 0, "conduction_spin_splitting_coefficient_α_eV_Å": 0}, "structure": {"cell": {"a": 6.768, "c": 19.565}, "sites": [["Rb", "9d", 0.5, 0, 0.5], ["Y", "9e", 0.5, 0, 0], ["Pt", "3a", 0, 0, 0], ["O", "6c", 0, 0, 0.2762], ["O", "18h", 0.1539, 0.8461, 0.0551]], "relaxed_in": "r²SCAN", "starting_structure": "a calculated one from the Alexandria database"}, "ground_state": {"method": "r²SCAN", "program": "dft", "energy_above_hull_meV_per_atom": 44, "magnetic_order": "none"}, "notes_on_the_results": {"notes": ["Without the coupling, neither edge is a threefold level that lies clear of the other bands, so no split-off energy is given."]}, "run_times": {"this_property": ["r²SCAN+SOC single point with band energies (15 atoms, 50 k-points, with a search for the band edges over many further k-points): 16 s on 16 vCPUs (Intel Xeon)."]}}